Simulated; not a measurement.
{"formula": "Lu6Co2Ga", "space_group": "Immm", "property": "orbital make-up of the electronic states", "method": {"name": "r²SCAN, with Löwdin's projections of the states", "program": "our DFT code", "known_error": "In our tests on 61 crystals, our DFT code and VASP agreed within 0.05 eV on a centre and 1 point on a share nine times in ten, but another choice of orbitals often changes a share by 10 to 60% of itself, and typically moves a centre by 0.1 eV, or by 0.3 for an early metal's d and 0.7 for a metal's p."}, "notes": ["Our DFT code projects the states on free atoms' orbitals, made orthogonal by Löwdin's method, and our own script averages over energy, so counts and shares are approximate.", "A shell's centre is the mean energy of the middle 80% of its filled states, over all its element's atoms, and its marks are the means around their 10% and 90% points. Its count includes its share of the bonds, so a formally empty shell has one too.", "Energies are from the Fermi level, and states are counted down to −12 eV, or −17 for Lu 5d, Ga 4s and Ga 4p. A shell may have gaps between its marks, so its centre is a mean and needn't be a level. Weight in a distant band can pull a mark far out, and the centre too.", "Densities of states are of both spins, and are converged to about 5%, except beside narrow peaks and in dips. Those at the Fermi level are averaged over about 0.1 eV, so beside a steep edge they take in its tail.", "The rest of the states lies in shells that aren't named, such as most elements' outer s, or in no orbital, as between the atoms. Most metals' empty p shells aren't projected on, so their neighbours' counts and shares take in part of that weight.", "The d shell of Lu is wide enough to take in part of the neighbours' states, so its weight in the filled states and at the Fermi level can be too high.", "r²SCAN puts Lu's filled 4f levels too high, so their centre is too shallow.", "These states are calculated without spin–orbit coupling, which would split Lu 4f.", "The remaining notes are on the crystal's structure and ground state.", "r²SCAN puts the magnetic metals Cr, Fe and Co too low in energy beside many of their compounds, so one that has been made can seem unstable, most of all where that element is among its competing phases."], "caution": "The crystal's structure or ground state is in some doubt; see the notes after the results.", "structure": {"cell": {"a": 9.001, "b": 9.247, "c": 9.541}, "sites": [["Lu", "8l", 0, 0.302, 0.2404], ["Lu", "8m", 0.1907, 0, 0.1732], ["Lu", "8n", 0.2793, 0.3186, 0], ["Co", "4g", 0, 0.1583, 0], ["Co", "4i", 0, 0, 0.3849], ["Ga", "2b", 0, 0.5, 0.5], ["Ga", "2d", 0.5, 0, 0.5]], "relaxed_in": "r²SCAN", "starting_structure": "a calculated one from the Open Quantum Materials Database"}, "values": {"filled_shells": {"Lu 5d": {"electrons_per_atom": 2.1, "centre_eV": -1.7, "lower_mark_eV": -4.0, "upper_mark_eV": -0.3}, "Lu 4f": {"electrons_per_atom": 14.0, "centre_eV": -4.75, "lower_mark_eV": -4.9, "upper_mark_eV": -4.6}, "Co 3d": {"electrons_per_atom": 8.0, "centre_eV": -1.6, "lower_mark_eV": -2.7, "upper_mark_eV": -0.6}, "Ga 4s": {"electrons_per_atom": 1.1, "centre_eV": -6.34, "lower_mark_eV": -7.3, "upper_mark_eV": -3.3}, "Ga 4p": {"electrons_per_atom": 2.6, "centre_eV": -1.92, "lower_mark_eV": -4.1, "upper_mark_eV": -0.5}}, "states_at_the_fermi_level_per_eV_per_atom": 0.73, "mean_states_per_eV_per_atom_in_ranges_from_the_fermi_level": {"−1.5 to 0 eV": 1.18, "−0.3 to 0 eV": 0.87, "0 to 0.3 eV": 0.56, "0 to 1.5 eV": 0.8}, "shares_at_the_fermi_level_percent": {"Lu 5d": 64, "Co 3d": 19, "Ga 4p": 4, "the rest": 13}, "states_at_the_fermi_level_per_eV_per_atom_of_its_element": {"Lu 5d": 0.7, "Lu 4f": 0.003, "Co 3d": 0.63, "Ga 4s": 0.023, "Ga 4p": 0.25}}, "ground_state": {"method": "r²SCAN", "program": "our DFT code", "energy_above_hull_meV_per_atom": 14, "magnetic_order": "antiferromagnetic", "kind_of_order_is_decided_in_this_method": false}, "notes_on_the_results": {"notes": ["Within 1.5 eV of the Fermi level the density of states, per eV and atom and averaged over about 0.1 eV, is highest (1.83) at −1.25 eV. It stays above half of that from −2.43 to −0.53 eV, which reaches beyond those 1.5 eV. Within 1.5 eV of the Fermi level it is lowest (0.52) at +0.20 eV.", "The remaining notes are on the crystal's structure and ground state.", "The magnetic order is undecided, since the lowest states are too close to rank with confidence. DFT often gives a metal weak moments that the real one lacks, so this one's may not be real."]}, "run_times": {"this_property": ["Our DFT code, r²SCAN single point with density of states (36 atoms, 4×4×4 k-mesh, 392-point k-mesh for the density of states, spin-polarised): 33 min on 16 vCPUs (Intel Xeon)."]}}